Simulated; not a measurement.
{"film": "amorphous Ga₂O₃", "defect": "one added H", "method": "Plane-wave PAW DFT in VASP 6.6.1, with the potentials In_d, Ga_d_GW, Zn, O and H, at 450 eV, in a periodic amorphous cell of about 72 metal atoms, made self-consistent at the one k-point (¼, ¼, ¼). Each run begins with a rough one in PBEsol, which in a charged cell gives a BRMIX warning, as it starts from neutral atoms. Every run is a single point at a structure that r²SCAN relaxed in our DFT code, in a cell that a learned potential had quenched. A defect's structure is a minimum from a search about one site. It needn't be the lowest there, nor its charge the stable one. The cell has one defect for about 100 O, and a uniform background cancels any charge. Its O are matched to the perfect film's by the least movement, which also names any vacant site, and a distance from the defect is from the nearest of that site and its H. r²SCAN and LAK are meta-GGAs, and HSE06 is a screened hybrid. A quadrupole coupling, as NMR sees it, is C_Q = eQV_zz/h, where V_zz is the largest principal value in size of the electric field gradient at the nucleus, with the atoms at rest and no spin. η is that tensor's asymmetry, from 0 to 1, and near 1 the sign of C_Q means little. Q is 2.85783 for ²H, −25.58 for ¹⁷O, 772 for ¹¹⁵In, 107 for ⁷¹Ga and 122 for ⁶⁷Zn, in mb (Pyykkö, Mol. Phys. 116, 1328, 2018), the last good to 8%. The cores are frozen, so their polarisation is left out. The atoms described are any H, any hydroxyl's O, the nearest metal to any H on metal and, where electrons are trapped, the nearby metal or pair of metals whose spheres gain most s electrons in r²SCAN. Beside an H, those must also match the metals that hold the electrons in our DFT code. If that leaves no O or no metal, the most changed one is added, which is that within 4 Å whose 1s level the defect moves most, up or down. In, Ga and Zn count as bonded to O within 2.65, 2.35 and 2.5 Å, and to H within 2.45, 2.2 and 2.25, and H to O within 1.3.", "film's_making": "The film is modelled by 8 cubic, periodic and stoichiometric cells of 180 atoms, with no surface and no hydrogen of their own. A learned potential cooled each from a melt, at 10 K/ps from 1,900 to 700 K, at no pressure. r²SCAN relaxed the cells to zero pressure, though a cube keeps a shear stress of about 1 GPa, and aged them: it put a vacancy (neutral, and +2) or a proton at each O, or a hydride beside each metal atom, relaxed, undid that and relaxed again, and kept any form that was over 0.04 eV lower with no O–O or metal–metal bond. A wider search can still find lower ones. A sputtered or ALD film isn't made so, and its structure may differ.", "known_errors": "Against PySCF's r²SCAN with all electrons in 11 small molecules, the gradients at In, Ga and Zn were on average 10 to 12% too small with the usual potentials, and 2 to 4% with semicore ones, which free the next s and p shells. With either they were about 4% too small at O, and 3% too large at H. In four cells of amorphous InGaZnO₄, semicore potentials raised In's by 10%, Ga's by 9% and Zn's by 4%. No value here is corrected for that. In five defects' cells with the usual potentials, a cutoff of 600 eV or four k-points moved an element's in r²SCAN by under 1% on average. No larger cell was tried, and no second code has repeated a film.", "lab_check": "Against seven measured couplings of Zn, Ga and O in crystalline oxides and hydroxides, r²SCAN's median miss was 20%, which misses our bar of 15%, LAK's 20% and HSE06's 18%. r²SCAN's were 20 to 26% too small at three Ga, 43% at the one Zn, and up to 17% too large at three O. With semicore potentials, which we tried afterwards, its median miss was 18%. We found none at In or H, or in a film.", "series": "Quadrupole couplings: added H atoms in amorphous Ga₂O₃", "cell": {"name": "cell 7, site 166", "atoms_with_no_defect": "Ga72 O108", "side_Å": 12.8, "film's_density_g/cm³": 5.26}, "charge": "−1", "hydrogen_is": "a hydroxyl", "atoms_within_4_Å_of_the_defect_or_described_below,_by_their_numbers_in_this_cell,_xyz_in_Å": "H 180: 0.00 0.00 0.00; O 171: -0.58 0.78 -0.13; O 122: 0.21 -1.63 -0.88; O 164: 1.14 -0.33 1.53; Ga 2: -1.70 0.66 -1.69; Ga 46: -0.09 2.35 0.94; Ga 23: 1.59 -2.10 1.07; Ga 28: 0.02 -0.12 2.91; Ga 42: -1.38 -2.54 -1.08; O 133: 2.71 1.23 -0.87; O 111: -0.44 1.61 2.62; Ga 24: 2.78 0.66 1.22; O 136: -2.50 -1.02 -1.81; O 152: 1.79 2.37 1.33; O 123: 0.33 3.20 -0.71; O 166: -2.43 -2.24 0.48; Ga 19: 1.63 -2.25 -1.88; O 103: -0.04 -2.75 1.96; O 80: 3.26 -1.08 0.58; O 153: -1.74 -0.73 3.01; O 126: -0.99 0.73 -3.42; Ga 7: -1.80 -2.39 2.17; Ga 0: 2.17 2.97 -0.88; Ga 41: -2.88 2.48 -0.84; O 128: 2.05 -3.32 -0.27", "about_this_form": ["Its H is bonded as at charge +1, and metals nearby trap the two further electrons. Except in Ga-rich films with no In, such forms nearly always lie over their site's form at +1 in HSE06, even with the Fermi level at the conduction edge."], "nuclei": [{"nucleus": "²H of atom 180", "is": "a hydroxyl's H", "neighbours_(and_how_many_O_each_metal_has)": "nearest O at 0.978 and 1.86 Å; its O has Ga at 1.92 Å (3 O), Ga at 1.96 Å (5 O)", "C_Q_MHz": {"r²SCAN": 0.251, "LAK": 0.25, "HSE06": 0.252}, "η": {"r²SCAN": 0.04, "LAK": 0.05, "HSE06": 0.04}}, {"nucleus": "¹⁷O of atom 171", "is": "a hydroxyl's O", "neighbours_(and_how_many_O_each_metal_has)": "Ga at 1.92 Å (3 O), Ga at 1.96 Å (5 O); H at 0.978 Å", "from_the_defect_Å": 0.98, "in_the_perfect_film": "Ga at 1.84 Å (4 O), Ga at 1.85 Å (4 O), Ga at 2.04 Å (5 O)", "moved_from_there_Å": 0.95, "in_the_perfect_film_in_r²SCAN": {"C_Q_MHz": 6.83, "η": 0.28}, "C_Q_MHz": {"r²SCAN": 6.87, "LAK": 6.57, "HSE06": 7.07}, "η": {"r²SCAN": 0.32, "LAK": 0.42, "HSE06": 0.32}}, {"nucleus": "⁷¹Ga of atom 41", "is": "a metal with a share of the trapped electrons", "neighbours": "O at 1.82, 1.92 and 1.95 Å; nearest metal Ga at 2.33 Å", "from_the_defect_Å": 3.89, "in_the_perfect_film": "O at 1.79, 1.84, 1.85 and 1.92 Å; nearest metal Ga at 3.04 Å", "moved_from_there_Å": 0.28, "s_electrons_gained_in_r²SCAN": 0.13, "in_the_perfect_film_in_r²SCAN": {"C_Q_MHz": -19.1, "η": 0.61}, "C_Q_MHz": {"r²SCAN": -31.1, "LAK": -32.4, "HSE06": -32.3}, "η": {"r²SCAN": 0.62, "LAK": 0.59, "HSE06": 0.6}}, {"nucleus": "⁷¹Ga of atom 2", "is": "a metal with a share of the trapped electrons", "neighbours": "O at 1.87, 1.87 and 1.92 Å; nearest metal Ga at 2.33 Å", "from_the_defect_Å": 2.49, "in_the_perfect_film": "O at 1.84, 1.84, 1.84 and 1.90 Å; nearest metal Ga at 2.77 Å", "moved_from_there_Å": 0.82, "s_electrons_gained_in_r²SCAN": 0.1, "in_the_perfect_film_in_r²SCAN": {"C_Q_MHz": 13.6, "η": 0.72}, "C_Q_MHz": {"r²SCAN": -24.0, "LAK": -25.1, "HSE06": -25.2}, "η": {"r²SCAN": 0.38, "LAK": 0.36, "HSE06": 0.37}}], "other_atoms_within_4_Å": {"columns": "the atom (and its neighbours), its distance from the defect in Å, C_Q in MHz in the perfect film in r²SCAN, the same here in r²SCAN, LAK and HSE06, and η here in r²SCAN", "rows": ["O 122 (Ga2, was Ga3) 1.86 5.57 4.53 4.32 4.67 0.96", "O 164 (Ga3) 1.94 3.86 4.84 4.61 4.95 0.53", "Ga 46 (5 O) 2.53 -27.1 -22.2 -22.4 -22.8 0.63", "Ga 23 (5 O) 2.84 12.8 -18.1 -18.4 -18.5 0.76", "Ga 28 (4 O) 2.91 -17.6 -16.6 -16.6 -17.2 0.89", "Ga 42 (5 O) 3.09 16.3 4.2 4.4 4.5 0.66", "O 133 (Ga3) 3.10 5.85 5.91 5.59 6.06 0.71", "O 111 (Ga3) 3.11 5.35 5.14 4.79 5.31 0.14", "Ga 24 (6 O) 3.11 18.4 19.2 19.6 19.7 0.68", "O 136 (Ga3) 3.25 5.11 5.99 5.69 6.12 0.33", "O 152 (Ga4, was Ga3) 3.26 4.45 3.97 3.76 4.08 0.70", "O 123 (Ga3) 3.29 5.71 5.84 5.52 6.01 0.12", "O 166 (Ga3) 3.34 5.46 5.55 5.16 5.77 0.22", "Ga 19 (5 O) 3.36 17.9 16.0 15.9 16.4 0.70", "O 103 (Ga3) 3.37 4.63 4.83 4.54 4.98 0.45", "O 80 (Ga3) 3.48 4.54 4.65 4.43 4.75 0.51", "O 153 (Ga3) 3.56 5.70 6.02 5.64 6.21 0.38", "O 126 (Ga3) 3.63 5.35 5.60 5.30 5.75 0.09", "Ga 7 (4 O) 3.69 -9.1 7.1 7.1 7.5 0.97", "Ga 0 (5 O, was 4 O) 3.78 20.1 18.2 18.4 18.7 0.84", "O 128 (Ga3) 3.91 5.09 3.78 3.61 3.91 0.74"]}, "run_times": ["r²SCAN ground state, with core levels and field gradients, in VASP, 2 runs (180 to 181 atoms): 718 to 1,113 s each on 16 vCPUs (AMD EPYC).", "LAK ground state, with core levels and field gradients, in VASP (181 atoms): 703 s on 16 vCPUs (AMD EPYC).", "HSE06 ground state, with core levels and field gradients, in VASP (181 atoms): 3,111 s on 16 vCPUs (AMD EPYC)."]}